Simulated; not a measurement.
{"material": "amorphous Bi₅₇Ta₂₂Nb₂₁ oxide", "family": "optical oxide films and glasses", "design": {"base": "Bi", "second": "Ta", "second_percent": 22, "third": "Nb", "third_percent": 21, "fourth": null, "fourth_percent": 0}, "nominal_atomic_percent": {"Bi": 19.45, "Nb": 7.17, "O": 65.87, "Ta": 7.51}, "method": "One cell of this glass, which learned potentials quenched from the melt and DFT then relaxed. One cell's values scatter about the glass's. Springs kept the hot anions from pairing. So fast a quench leaves more disorder than a real glass has, and the composition may really crystallise or unmix. VASP then calculated the cells in r²SCAN+rVV10 at one k-point, without spin. A cell counts as relaxed if no force is over 0.15 eV/Å. A learned potential proposes how the ions follow a strain or a field, and directions in which it slides are pinned. That can leave one cell's modulus a fifth too high. The moduli are Voigt's averages, an upper bound. Neighbours are counted within 1.32 times the cation's usual distance to its three nearest anions, and their means are over the cations. The mean bond length averages each kind of bond's median. The formation energy is from the elements' crystals and molecules, whose runs had their own cutoff and k-meshes, with no correction. The electrons' responses are plain r²SCAN's. ε∞ and the Born charges are from our DFT code, by perturbation theory on a 3×3×3 mesh, and the ions' part of κ from its r²SCAN+rVV10 forces at one k-point. For the charges and the ions' part, our DFT code first relaxed each cell's atoms and volume again, in r²SCAN+rVV10. ε∞, the other values and any relaxed structure shown are of the cells as VASP had relaxed them. The spectrum is VASP's, of independent electrons on a 2×2×2 mesh, with the empty bands raised by HSE06's shift. Tauc's line is fitted where α is 30,000 to 200,000 per cm, and no gap is given where it ends well below the cells' lowest transitions. The index is at 633 nm, from our DFT code's ε∞, with that spectrum's dispersion.", "check_against_measurements": {"summary": "Against measurements on dense films and bulk glasses of oxides and oxynitrides, this method's mean error, and its root-mean-square error in a change, were: density 1% low and 5% (45 cases); Young's modulus 18% low and 21% (29 cases); index 1% high and 3% (34 cases); dielectric constant κ 3% low and 37% (76 cases); Tauc gap 13% low and 23% (31 cases, and 1 with no value). Over amorphous materials of all sorts, they were 1% high and 2% for 50 bond lengths, and 1% high and 13% for 53 coordination numbers. No formation energy or thermal conductivity was compared. Those cases had ε∞, the Born charges and the forces from VASP, so the index and κ with our DFT code's haven't been compared with measurements.", "properties": {"density": {"bar": "met", "least_change_taken_as_resolved": "12%"}, "Young's modulus": {"bar": "missed, with an error in a change of 21% (23% among films), against a bar of 11% and 64% for predicting no change", "least_change_taken_as_resolved": "26%"}, "refractive index": {"bar": "missed, with an error in a change of 4.1% among films, against a bar of 3.5% and 19% for predicting no change", "least_change_taken_as_resolved": "7%"}, "dielectric constant κ": {"bar": "missed, with an error in a change of 37% (45% among films), against a bar of 15% and 90% for predicting no change", "least_change_taken_as_resolved": "57%"}, "Tauc gap": {"bar": "missed, with an error in a change of 23%, against a bar of 9% and 39% for predicting no change", "least_change_taken_as_resolved": "26%"}, "mean bond length": {"bar": "missed, with an error in a change of 2.7% among films, against a bar of 2% and 22% for predicting no change", "least_change_taken_as_resolved": "4%"}, "mean coordination number": {"bar": "missed, with an error in a change of 13% (15% among films), against a bar of 10% and 69% for predicting no change", "least_change_taken_as_resolved": "17%"}}}, "atoms_in_the_cell": {"Bi": 19, "Nb": 7, "O": 66, "Ta": 8}, "density_g_per_cm3": 7.336, "youngs_modulus_gpa": null, "mean_coordination": 5.441, "mean_bond_length_angstrom": 2.136, "formation_energy_ev_per_atom": -2.202, "static_dielectric_constant": 23.092, "refractive_index": 2.236, "tauc_gap_ev": 3.688, "bulk_modulus_gpa": null, "shear_modulus_gpa": null, "electronic_dielectric_constant": 4.719, "hse06_gap_between_levels_at_gamma_ev": 3.851, "failures": [], "structure_from_the_learned_potential": {"cubic_cell_side_angstrom": 11.804, "positions_angstrom": {"Bi": [[1.513, 8.955, 1.508], [2.301, 6.087, 11.219], [10.655, 5.711, 7.11], [10.136, 11.294, 4.316], [5.889, 9.811, 2.304], [8.447, 2.666, 5.811], [1.131, 3.237, 9.333], [7.482, 11.05, 10.696], [1.787, 5.299, 3.069], [8.255, 4.608, 2.581], [5.539, 10.155, 6.905], [9.271, 8.95, 1.39], [1.328, 9.053, 7.099], [9.593, 9.95, 8.123], [8.883, 4.013, 10.376], [11.047, 11.187, 11.012], [5.309, 4.378, 9.084], [5.353, 5.035, 5.016], [7.092, 7.521, 10.644]], "Nb": [[10.664, 7.305, 4.056], [5.932, 1.706, 1.246], [11.302, 3.73, 0.91], [3.717, 9.562, 10.077], [7.789, 8.074, 5.019], [2.638, 2.728, 5.531], [4.751, 6.241, 1.678]], "O": [[3.231, 10.913, 11.452], [7.054, 1.247, 5.215], [1.471, 1.108, 6.186], [2.497, 3.227, 7.335], [3.947, 4.928, 2.823], [2.623, 7.297, 6.932], [6.244, 7.144, 5.122], [11.413, 2.215, 8.328], [7.251, 5.312, 10.007], [8.505, 8.392, 9.286], [9.241, 6.647, 3.021], [3.189, 0.89, 4.482], [9.81, 0.461, 6.229], [2.57, 10.158, 5.762], [4.878, 0.577, 6.836], [0.227, 7.731, 2.835], [10.922, 9.369, 9.872], [11.182, 2.117, 1.711], [7.136, 9.035, 0.684], [7.52, 9.353, 6.329], [5.423, 10.819, 4.765], [5.39, 8.879, 9.706], [5.446, 1.458, 3.0], [4.258, 1.846, 0.29], [9.986, 8.994, 4.48], [11.476, 9.754, 0.847], [0.097, 0.757, 3.826], [4.815, 5.207, 7.136], [3.247, 5.314, 9.112], [6.675, 0.072, 0.897], [6.602, 2.776, 7.838], [9.277, 7.507, 11.585], [9.208, 10.846, 0.269], [9.305, 11.511, 9.549], [6.524, 5.812, 2.134], [10.008, 5.596, 9.547], [9.384, 2.277, 3.879], [2.763, 4.791, 5.416], [6.823, 1.285, 10.221], [9.119, 6.897, 5.66], [1.846, 10.455, 3.025], [2.591, 6.699, 1.493], [11.345, 3.303, 10.888], [4.746, 8.046, 2.206], [4.641, 5.904, 11.667], [2.861, 8.173, 10.937], [11.738, 11.237, 8.072], [7.083, 3.094, 1.109], [1.253, 4.408, 1.092], [6.917, 11.374, 8.058], [4.347, 2.182, 9.348], [0.046, 10.715, 5.445], [1.821, 1.308, 10.227], [2.735, 9.702, 8.541], [11.721, 6.447, 5.355], [10.957, 7.545, 8.102], [7.347, 4.196, 4.748], [11.213, 2.776, 5.704], [4.537, 2.804, 5.329], [0.856, 5.232, 7.823], [4.588, 11.513, 9.462], [11.093, 4.382, 2.958], [9.526, 4.569, 0.562], [1.514, 3.08, 3.974], [0.234, 7.021, 11.018], [7.546, 9.12, 3.399]], "Ta": [[5.915, 1.185, 8.538], [1.743, 11.381, 4.606], [3.55, 0.873, 10.627], [5.256, 0.899, 4.908], [2.687, 5.484, 7.266], [10.524, 7.423, 10.074], [11.287, 2.639, 3.838], [11.547, 0.916, 6.998]]}}, "structure_relaxed_by_dft": {"cubic_cell_side_angstrom": 11.727, "positions_angstrom": {"Bi": [[1.614, 8.915, 1.443], [2.3, 5.975, 11.181], [10.514, 5.559, 7.006], [9.982, 11.238, 4.328], [5.957, 9.877, 2.248], [8.385, 2.603, 5.843], [1.15, 3.218, 9.261], [7.496, 10.957, 10.578], [1.776, 5.316, 3.159], [8.221, 4.643, 2.576], [5.416, 10.005, 6.832], [9.392, 9.009, 1.323], [1.213, 9.137, 7.187], [9.356, 9.727, 7.926], [8.796, 3.915, 10.319], [11.08, 11.119, 10.672], [5.245, 4.334, 9.05], [5.33, 4.986, 5.003], [7.046, 7.422, 10.715]], "Nb": [[10.613, 7.244, 4.015], [5.949, 1.736, 1.248], [11.216, 3.756, 0.918], [3.739, 9.462, 10.081], [7.769, 8.006, 4.875], [2.625, 2.722, 5.513], [4.725, 6.29, 1.667]], "O": [[3.192, 10.773, 11.475], [7.013, 1.139, 5.262], [1.444, 1.156, 6.142], [2.526, 3.205, 7.323], [3.982, 5.02, 2.947], [2.462, 7.29, 6.901], [6.182, 7.139, 4.791], [11.293, 2.203, 8.3], [7.156, 5.219, 9.877], [8.374, 8.331, 9.25], [9.085, 6.731, 3.009], [3.16, 0.908, 4.435], [9.681, 0.424, 6.291], [2.508, 10.118, 5.777], [4.767, 0.507, 6.805], [0.21, 7.674, 2.76], [10.896, 9.231, 9.643], [11.101, 2.133, 1.717], [7.208, 9.071, 0.638], [7.438, 9.184, 6.295], [5.338, 10.699, 4.707], [5.412, 8.735, 9.778], [5.488, 1.461, 3.013], [4.246, 1.838, 0.348], [9.998, 8.924, 4.567], [11.52, 9.65, 0.629], [0.07, 0.727, 3.792], [4.741, 5.293, 7.149], [3.134, 5.321, 9.1], [6.721, 0.124, 0.872], [6.459, 2.759, 7.752], [9.298, 7.482, 11.503], [9.27, 10.857, 0.158], [9.277, 11.378, 9.324], [6.498, 5.829, 2.055], [9.865, 5.52, 9.414], [9.3, 2.114, 3.893], [2.746, 4.776, 5.4], [6.87, 1.313, 10.093], [9.017, 6.781, 5.59], [1.799, 10.39, 3.03], [2.611, 6.683, 1.551], [11.27, 3.346, 10.825], [4.766, 8.135, 1.977], [4.62, 5.84, 11.599], [2.798, 8.08, 10.882], [0.145, 11.217, 8.12], [7.071, 3.139, 1.056], [1.233, 4.418, 1.177], [6.818, 11.221, 7.996], [4.27, 2.084, 9.317], [0.003, 10.745, 5.538], [1.768, 1.26, 10.257], [2.819, 9.646, 8.511], [11.642, 6.282, 5.253], [10.775, 7.441, 7.93], [7.336, 4.135, 4.71], [11.076, 2.757, 5.687], [4.53, 2.782, 5.31], [0.792, 5.106, 7.781], [4.622, 11.384, 9.539], [10.915, 4.383, 2.989], [9.446, 4.598, 0.557], [1.466, 3.094, 3.967], [0.252, 6.86, 10.838], [7.643, 9.249, 3.366]], "Ta": [[5.838, 1.134, 8.49], [1.702, 11.337, 4.595], [3.5, 0.825, 10.652], [5.212, 0.866, 4.893], [2.625, 5.502, 7.241], [10.46, 7.327, 9.939], [11.18, 2.615, 3.807], [11.454, 0.884, 6.984]]}}, "notes_on_the_results": {"why_null": "Values of youngs_modulus_gpa, bulk_modulus_gpa and shear_modulus_gpa that aren't known to be sound are left out."}, "run_times": ["r²SCAN response to a field in our DFT code, 8 runs (99 to 100 atoms): 39 to 57 s each on one H100.", "r²SCAN+rVV10 relaxation in our DFT code, 4 runs (99 to 100 atoms): 74 to 101 s each on 8 vCPUs (AMD EPYC).", "r²SCAN+rVV10 force constants in our DFT code, along moves proposed by the learned potential PET-MAD-S 1.6, 4 runs (99 to 100 atoms): 205 to 329 s each on 8 vCPUs (AMD EPYC, Intel Xeon)."]}